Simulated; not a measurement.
{"formula": "MnBr2·2H2O", "space_group": "C2/m", "property": "lattice thermal conductivity", "of": {"temperature_K": 600}, "method": {"name": "the phonons' Boltzmann equation by relaxation times, with three-phonon and isotope scattering but none by spins, and wave-like tunnelling between branches, on forces from r²SCAN+U+rVV10", "program": "The DFT code and phono3py 4.13, with our own scripts for the force constants", "known_error": "In our tests near 300 K, some in PBEsol, crystals that were too anharmonic for this method or had imaginary modes came out at 0.3 to 4 times the measured value."}, "notes": ["The crystal is taken as perfectly ordered, and any mixing of its elements on one kind of site, as in a solid solution, would usually lower the conductivity, and greatly if their masses differ widely.", "Hydrogen's zero-point motion is large, and its effect on the force constants is left out.", "The remaining notes are on the crystal's structure and ground state.", "In our tests on oxides of divalent Mn or Ni, the gap in r²SCAN with a U was mostly too narrow, by up to 1.8 eV.", "r²SCAN+U+rVV10 can choose the wrong magnetic order, or give one to a crystal that really has none."], "caution": "Some of these results are doubtful; see the notes after them.", "values": {"conductivity_W_per_m_K": null}, "structure": {"cell": {"a": 7.644, "b": 8.841, "c": 3.861, "beta": 97.43}, "sites": [["Mn", "2a", 0, 0, 0], ["O", "4g", 0, 0.2399, 0], ["H", "8j", 0.0784, 0.3053, 0.1524], ["Br", "4i", 0.2505, 0, 0.5514]], "relaxed_in": "r²SCAN+U+rVV10 (U = 1.7 eV on Mn)", "starting_structure": "a calculated one from the Materials Project"}, "ground_state": {"method": "r²SCAN+U+rVV10", "program": "dft", "energy_above_hull_meV_per_atom": 0, "magnetic_order": "antiferromagnetic"}, "notes_on_the_results": {"notes": ["The conductivity isn't settled, since the fitted force constants give imaginary phonons, among them one of 10i cm⁻¹ at Γ, with 67% of its kinetic energy on Br and 32% on O, so the crystal may be unstable at 0 K in this method, though the error from the fit or the k-points can be as large in a soft mode.", "With the imaginary modes simply left out, phono3py gives 0.75 W/(m K) at 600 K, as a mean over directions, with principal values from 0.64 to 0.94. That is by relaxation times and tunnelling, and without four-phonon scattering. It may be far off, and counts as no value. In our test in DFT, five real crystals with modes of up to 110i cm⁻¹ came out at 0.3 to 1.9 times their measured conductivities.", "The forces are those of the antiferromagnetic state that was calculated, at 0 K. Its spins then have less symmetry than the crystal, so the fit averages the force constants over their domains, and misses the harmonic forces by 0.8%. Heat that the spins carry is left out, and so is their scattering of phonons. That scattering would lower the lattice's part, above all where the spins are disordered. In our test at 300 K, MnF₂, MnO and MnTe, and NiO and Fe₂O₃ with a U, came out at 0.7 to 1.4 times their measured conductivities, but Cr₂O₃ at 3.4 times.", "Its harmonic spectrum, by frozen waves, leaves it unsettled whether any mode is imaginary."]}, "run_times": {"this_property": ["Drawing of randomly displaced supercells: 2 s on 4 vCPUs (AMD EPYC).", "r²SCAN+U+rVV10 single point, 44 runs (spin-polarised): from 13 s (108 atoms, 2 k-points) to 80 s (180 atoms, 6 k-points) on 16 vCPUs (AMD EPYC), summing to 21 min.", "PBEsol+U single point (36 atoms, 24 k-points, spin-polarised): 9 s on 16 vCPUs (AMD EPYC).", "PBEsol+U relaxation, 2 runs (36 atoms, spin-polarised): 16 s (72 k-points, 2 steps) and 18 s (24 k-points, 9 steps) on 16 vCPUs (AMD EPYC).", "PBEsol+U single point with band energies, 3 runs (36 atoms, 72 k-points, spin-polarised): from 20 s (bands at 26 k-points) to 28 s (bands at 52 k-points) on 16 vCPUs (AMD EPYC), summing to 74 s.", "PBEsol+U DFPT permittivity and Born charges with their ground state (36 atoms, 18 k-points, 144-point k-mesh for the field's response in a reduced basis, spin-polarised): 4.8 min on 16 vCPUs (AMD EPYC).", "phono3py, harmonic phonons, after a fit of force constants to given forces (9 atoms, 1,274 q-points): 51 s on 16 vCPUs (AMD EPYC).", "phono3py, phonon Boltzmann transport by relaxation times with three-phonon scattering, after a fit of force constants to given forces (9 atoms, 1,274 q-points): 4.2 min on 16 vCPUs (AMD EPYC).", "Together these used 8.8 vCPU-hours."]}}